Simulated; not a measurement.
{"formula": "Ag2HgSnS4", "space_group": "Pmn2_1", "property": "piezoelectric response", "method": {"name": "r²SCAN+rVV10, from the Berry phases and stresses of strained cells, the Born charges and the vibrations at Γ, at 0 K, with the response to a field in r²SCAN", "program": "dft", "known_error": "In our tests of r²SCAN on three crystals like wurtzite, d₃₃ was 2 to 20% from the measured one, and a soft crystal's coefficients, or those whose electrons' and atoms' parts largely cancel, can be much further off."}, "notes": ["The coefficients are the independent ones of one domain, in Voigt's notation, with x along a and y in the plane of a and b. e is for a held strain, and d for a free crystal. Both change sign in the inverted crystal.", "The values leave out spin–orbit coupling.", "The remaining notes are on the crystal's structure and ground state.", "r²SCAN+rVV10 puts Cu's and Ag's filled d levels too high, so such a compound's gap is typically 0.6 to 1.1 eV too narrow, and can close."], "caution": "Some of these results are doubtful; see the notes after them.", "values": {"largest_longitudinal_e_C_per_m2": 0.61, "largest_longitudinal_d_pC_per_N": 15.1, "largest_shear_d_pC_per_N": 32.5, "size_of_hydrostatic_d_pC_per_N": 1.1, "largest_longitudinal_g_mV_m_per_N": 119, "largest_thickness_coupling_k2_percent": 3.2, "largest_shear_thickness_coupling_k2_percent": 9.5, "largest_clamped_film_e31f_C_per_m2": 0.71, "largest_harvesting_figure_GPa": 4.1, "e_C_per_m2": {"e15": 0.34, "e24": 0.26, "e31": 0.17, "e32": 0.37, "e33": -0.61}, "d_pC_per_N": {"d15": 32.5, "d24": 25.8, "d31": 2.1, "d32": 14.1, "d33": -15.1}, "elastic_constants_GPa": {"C11": 73.6, "C12": 49.0, "C13": 44.6, "C22": 75.1, "C23": 52.1, "C33": 95.3, "C44": 9.9, "C55": 10.4, "C66": 9.9}}, "structure": {"cell": {"a": 8.003, "b": 7.174, "c": 6.772}, "sites": [["Ag", "4b", 0.2545, 0.1692, 0], ["Hg", "2a", 0, 0.647, 0.0154], ["Sn", "2a", 0, 0.3323, 0.5142], ["S", "2a", 0, 0.3208, 0.158], ["S", "2a", 0, 0.6474, 0.6361], ["S", "4b", 0.243, 0.1636, 0.6296]], "relaxed_in": "r²SCAN+rVV10", "starting_structure": "a calculated one from the Materials Project"}, "ground_state": {"method": "r²SCAN+rVV10", "program": "dft", "energy_above_hull_meV_per_atom": 17, "magnetic_order": "none"}, "notes_on_the_results": {"notes": ["The longitudinal e is largest in size along c, at −0.61 C/m². Of that, +0.67 comes from the electrons with the atoms held, and −1.28 from the atoms' shifts.", "A plate's most nearly longitudinal thickness vibration has a coupling k² of up to 3.2%, with the plate's normal along c. Along it, the static permittivity with the cell held is 13.3, and the stiffness against stretching is 95 GPa. A shear thickness vibration's k² is up to 9.5%, with the normal along (x, y, z) = (0.00, 0.53, 0.85). Its motion is along (x, y, z) = (0.00, 0.90, −0.43), with an e of 0.41 C/m² in size and a stiffness at zero field of 14.6 GPa. The static permittivity along that normal is 12.6.", "In a film that its substrate holds in the plane, the transverse coefficient e₃₁,f, which is the charge on its faces for a stretch in the plane, is up to 0.71 C/m² in size, with the film's normal along c. With that normal, e₃₁,f is +0.71 C/m² for a stretch along (x, y, z) = (0.00, 1.00, 0.00), against +0.46 for one across that. Of the +0.71, −0.79 comes from the electrons with the atoms held, and +1.50 from the atoms' shifts, to which the vibration at 208 cm⁻¹ (84% S, by kinetic energy) gives +0.84. The harvesting figure e₃₁,f²/ε is up to 4.1 GPa, with the normal along c, where the film's relative permittivity is 13.8.", "In size, the largest longitudinal d is 15.1 pC/N, along c. The largest voltage coefficient g of a plate with electrodes on its faces, which is d over the free crystal's permittivity, both along its normal, is 119 mV m/N, along (x, y, z) = (0.00, 0.88, 0.47). The largest shear coefficient of any cut is 32.5 pC/N in size, with the field along a, and the shear in a plane that contains the field. The hydrostatic coefficient, which is the polarisation that an equal pressure on all sides gives, is 1.1 pC/N in size. For a field along the polar axis, in whichever sense gives the larger result, the least of the three principal strain coefficients is −14.1 pC/N.", "The lowest vibration at Γ, at 18 cm⁻¹, is too near zero to tell whether the crystal would distort."]}, "run_times": {"this_property": ["r²SCAN+rVV10 finite-difference Γ-point phonons with their ground state, 2 runs (16 atoms): 16 s (96 k-points) and 44 s (420 k-points) on one H100 GPU.", "r²SCAN DFPT permittivity and Born charges with their ground state (16 atoms, 96 k-points, further k-points of its own for the field's response): 13 min on 4 vCPUs (Intel Xeon Platinum 8124M).", "r²SCAN+rVV10 single point with Berry-phase polarisation, 7 runs (16 atoms, 294 k-points): 25 to 41 s each on 16 vCPUs (AMD EPYC), summing to 3.8 min.", "Together these used 1.9 vCPU-hours and 60 s of an H100."]}}